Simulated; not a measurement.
{"formula": "MgUI6", "space_group": "C2/c", "property": "Bader charges", "method": {"name": "r²SCAN+rVV10, with Bader's analysis of the density", "program": "our DFT code", "known_error": "In our tests on over 100 crystals, our DFT code's and VASP's mean charges of an element differed by 0.01 e in the median, and by about 0.3 e at most, in perchlorates, where our DFT code's match a calculation with all the electrons."}, "notes": ["A Bader charge is not an oxidation state: in a salt it's usually smaller, and in an alloy it also counts how the atoms share the space.", "Our own script averages the atoms' charges, and gives any maximum of the density on a bond between two like atoms of a non-metal or metalloid to those atoms.", "The values leave out spin–orbit coupling.", "The remaining notes are on the crystal's structure and ground state.", "A partly filled 5f shell has several states in r²SCAN, and a calculation can end in one that is up to 0.1 eV per atom above the lowest, with another gap and another ranking of the magnetic orders.", "The ground state's moments on uranium are the spins alone, without the orbital moments that spin–orbit coupling brings. The real moments on uranium, and their order, may be quite different, or they may vanish.", "r²SCAN puts the filled 5f levels of uranium too high and the empty ones too low, so the real gap may be much wider than r²SCAN's, as it was by 1.5 to 2 eV in our tests of three dioxides.", "With spin–orbit coupling a gap in r²SCAN+rVV10 is usually too narrow, so it needn't be nearer the real one than the gap without.", "r²SCAN+rVV10 can choose the wrong magnetic order, or give one to a crystal that really has none."], "caution": "The crystal's structure or ground state is in some doubt; see the notes after the results.", "values": {"mean_charges_e": {"Mg": 1.68, "U": 1.99, "I": -0.61}, "mean_basin_volumes_Å3": {"Mg": 6.6, "U": 21.7, "I": 49.1}}, "structure": {"cell": {"a": 7.332, "b": 12.69, "c": 14.18, "beta": 99.94}, "sites": [["Mg", "4e", 0, 0.0834, 0.25], ["U", "4e", 0, 0.4164, 0.25], ["I", "8f", 0.1148, 0.2456, 0.1244], ["I", "8f", 0.1225, 0.0776, 0.6263], ["I", "8f", 0.1353, 0.4186, 0.626]], "relaxed_in": "r²SCAN+rVV10", "starting_structure": "a guess, made by putting other elements into another crystal's structure, and relaxing or resizing it with learned potentials"}, "ground_state": {"method": "r²SCAN+rVV10", "program": "our DFT code", "energy_above_hull_meV_per_atom": 0, "magnetic_order": "ferromagnetic", "kind_of_order_is_decided_in_this_method": false}, "notes_on_the_results": {"notes": ["The remaining notes are on the crystal's structure and ground state.", "The magnetic order is undecided, since the lowest states are too close to rank with confidence. The spins lie 7.3 Å or more apart and hardly couple, so they would be paramagnetic at all but the lowest temperatures."]}, "run_times": {"this_property": ["Our DFT code, r²SCAN+rVV10 single point with Bader charges (16 atoms, 64 k-points, spin-polarised): 2.0 min on 16 vCPUs (Intel Xeon)."]}}